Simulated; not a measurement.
{"material": "amorphous Si oxynitride with 52% N", "nominal_atomic_percent": {"N": 31.9, "O": 29.45, "Si": 38.65}, "how_its_cells_were_made": "The learned potential PET-MAD-S 1.6 cooled 6 melts of about 100 atoms (starting temperature 3800 to 4500 K) at 85 to 99 K/ps, with its pressure corrected to DFT's, to 45% of their starting temperature, and then to 300 K in a few ps. VASP, in r²SCAN+rVV10 without spin, then relaxed each glass's atoms and volume at 0 K. Springs kept the hot anions from pairing. So fast a quench leaves more disorder than a real glass has, and the composition may really crystallise or unmix.", "cells": 6, "density": {"method": "The volume that VASP's r²SCAN+rVV10 gave after the learned potential's quench.", "known_error": "It was 4% from the measured density (root mean square) in 45 oxide glasses and dense films.", "g_per_cm3": 2.75}, "thermal_conductivity": {"method": "Calculated by the harmonic theory of Allen and Feldman, in r²SCAN+rVV10 without spin, by our plane-wave PAW DFT code. That relaxed each cell's atoms again at its volume, to 0.003 eV/Å, and found its force constants by perturbation theory, at 500 eV and Γ. They were interpolated to 4×4×4 wavevectors, with the long-ranged forces of the Born charges. A mode's diffusivity sums its couplings to the others by the heat flux, and we gave that sum's delta function a Gaussian's standard deviation of 1.7 to 1.8 meV, which is four spacings of the lower half of the modes. The modes have Bose–Einstein statistics, and the structure is frozen at every temperature. Anharmonicity, the long free paths of sound waves, any electrons' heat and a film's interfaces are left out.", "known_error": "It usually reads low, and it failed its check on films. For about 55 bulk oxide glasses at room temperature, it gave a median 0.8 of the measured value, and 0.65 to 1.1 for eight in ten. About a quarter of those were measured as diffusivities, which we multiplied by our own heat capacities. For 19 oxide and nitride films the median was 0.8 too, but that range was 0.5 to 1.6, and it predicted the changes between one laboratory's films no better than assuming none. In–Zn and In–Ga–Zn oxides read 0.45 to 0.75, and no oxide of Hf or Zr could be checked. Other temperatures are nearly unchecked, and the cold values can be much lower still, as Si₃N₄'s was at 100 K.", "numerical_tests": "In tests on three to fourteen oxide cells each, other k-points, a higher cutoff or HSE06 moved the value at 300 K by under 2%. Twice the atoms moved Al₂O₃'s by 2%, and SiO₂'s by −1 ± 8%. VASP's force constants, with our own sum, agreed within 3% in two cells.", "cautions": ["Some of these results are doubtful; see the notes after them."], "at_300_k_w_per_m_k": 1.18, "its_standard_error_over_the_cells": 0.01, "by_cell_at_300_k_w_per_m_k": {"1": 1.17, "2": 1.22, "3": 1.19, "4": 1.17, "5": 1.15, "6": 1.18}, "thermal_diffusivity_at_300_k_mm2_per_s": 0.61, "by_temperature_w_per_m_k": {"100 K": 0.465, "150 K": 0.724, "200 K": 0.919, "250 K": 1.07, "300 K": 1.18, "400 K": 1.34, "500 K": 1.43, "600 K": 1.49}, "notes_on_the_results": {"cautions": ["In cells 1, 2, 3 and 5, halving or doubling the Gaussian changes the value at 100 K by 11 to 13%."]}}, "minimum_thermal_conductivity": {"method": "Cahill and Pohl's formula, for comparison, with the speeds of sound from Voigt's averages of VASP's r²SCAN+rVV10 elastic constants. For those a learned potential proposed how the ions follow a strain.", "known_error": "For about 75 oxides and nitrides, the value at 300 K was a median 1.0 times the measured one, and 0.7 to 1.6 for eight in ten. Such cells' Young's moduli average about a fifth under the measured ones, so the speeds are probably a tenth low.", "longitudinal_and_transverse_speeds_km_per_s": [8.5, 4.91], "at_300_k_w_per_m_k": 1.4, "at_high_temperature_w_per_m_k": 1.9}, "thermodynamics": {"method": "Our harmonic sums over the same r²SCAN+rVV10 modes of our DFT code, at constant volume.", "known_error": "They weren't checked against measurements. They leave out anharmonicity, expansion, the glass transition and the configurational entropy.", "heat_capacity_j_per_g_k": {"100 K": 0.195, "150 K": 0.347, "200 K": 0.483, "250 K": 0.602, "300 K": 0.704, "400 K": 0.858, "500 K": 0.961, "600 K": 1.03}, "vibrational_entropy_at_300_k_j_per_k_and_mole_of_atoms": 11.3, "zero_point_energy_mev_per_atom": 109.0}, "vibrations": {"method": "Our sums over the same harmonic r²SCAN+rVV10 modes and Allen–Feldman diffusivities of our DFT code, with the cells pooled. A participation ratio is 1 where all atoms share a mode's energy equally.", "known_error": "They weren't checked against measurements. In four cells of various glasses, VASP's wavenumbers agreed within about 5 cm⁻¹ (root mean square). So small a cell describes the lowest band poorly, and overstates a localised mode's participation ratio.", "columns": ["per cent of the modes", "their mean diffusivity in mm²/s", "per cent of the conductivity at 300 K", "their mean participation ratio at Γ", "per cent of the infrared intensity at Γ, by the Born charges of every cell"], "by_wavenumber_per_cm": {"0 to 100": [1.9, 1.645, 8.9, 0.29, 0.0], "100 to 200": [9.1, 0.893, 22.5, 0.46, 0.4], "200 to 300": [11.9, 0.725, 22.2, 0.48, 1.4], "300 to 400": [13.3, 0.624, 19.2, 0.49, 3.2], "400 to 500": [11.7, 0.491, 11.6, 0.46, 7.2], "500 to 600": [7.3, 0.422, 5.2, 0.42, 4.9], "600 to 700": [7.2, 0.389, 3.8, 0.37, 4.0], "700 to 800": [8.5, 0.278, 2.6, 0.33, 10.0], "800 to 900": [8.1, 0.223, 1.5, 0.25, 22.3], "900 to 1000": [7.4, 0.215, 1.0, 0.2, 21.7], "1000 to 1100": [6.8, 0.269, 0.9, 0.22, 14.7], "1100 to 1200": [5.0, 0.257, 0.5, 0.14, 7.0], "1200 to 1300": [1.3, 0.162, 0.1, 0.05, 2.0], "1300 to 1400": [0.3, 0.038, 0.0, 0.02, 0.7], "1400 to 1500": [0.1, 0.038, 0.0, 0.02, 0.4]}}, "dielectric_response": {"method": "Perturbation theory in r²SCAN+rVV10 by our DFT code, on a shifted 2×2×2 mesh, with the ions' part from the harmonic modes at Γ. One soft mode can dominate that part in a cell, so these are medians over every cell.", "known_error": "These weren't themselves checked against measurements. In 356 oxide cells both constants were a median 2% above those of a method in VASP, whose static constant erred by about 25% against measured oxides. That one was 1.6 to 1.8 times too high for five of nine films with much La or Zr, and only 0.4 to 0.6 of the four highest measured constants, those of Nb₂O₅, SrTa₂O₆, LaLuO₃ and a bismuth borate.", "electronic_dielectric_constant": 3.15, "static_dielectric_constant": 6.29, "mean_born_charges_e": {"N": -2.21, "O": -1.86, "Si": 3.24}}, "run_times": ["r²SCAN+rVV10 relaxation, perturbation theory with a field and Allen–Feldman sums in our DFT code, 6 runs (98 to 101 atoms): 316 to 417 s each on 16 vCPUs (AMD EPYC)."]}